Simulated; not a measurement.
{"formula": "Sc6Cu2O", "space_group": "P2_1/c", "property": "core-level shift in X-ray photoemission", "of": {"line": "Cu 2p", "reference": "copper, in space group 225"}, "method": {"name": "r²SCAN without spin–orbit coupling, with a core electron lifted to the Fermi level on one atom in a supercell of 36 atoms, and the valence electrons relaxed (ΔSCF). Our own script subtracts the reference crystal's result", "program": "VASP 6.6.1", "known_error": "In our tests on 43 lines of metals it missed the measured shifts by 0.3 eV on average, and Pd's and Pt's in intermetallics were about 0.6 too high."}, "notes": ["A positive shift is a higher binding energy than the reference's. The initial-state part is from the level's depth in the ground state, and the screening part is positive where the hole is screened less well than in the reference. Satellites, vibrations and surfaces are left out.", "The level's depth is from the crystal's own cell, and the screening part from two runs of the supercell with the same settings, with the hole and without. There the hole's atom is a species of its own, and the others may have softer PAW files.", "The reference was calculated at its measured structure.", "The remaining notes are on the crystal's structure and ground state.", "r²SCAN binds monovalent Cu in oxides too weakly against divalent Cu and the metal, by about 0.1 eV for each Cu atom in our test against measurement. So it makes Cu₂O unstable against CuO and Cu, though the real one is stable.", "r²SCAN puts Cu's and Ag's filled d levels too high, so such a compound's gap is typically 0.6 to 1.1 eV too narrow, and can close."], "structure": {"cell": {"a": 6.027, "b": 6.212, "c": 10.577, "beta": 124.21}, "sites": [["Sc", "4e", 0.1384, 0.0175, 0.2461], ["Sc", "4e", 0.2701, 0.7194, 0.0552], ["Sc", "4e", 0.3363, 0.2174, 0.0548], ["Cu", "4e", 0.2745, 0.0421, 0.7518], ["O", "2a", 0, 0, 0]], "relaxed_in": "r²SCAN", "starting_structure": "a calculated one from the Alexandria database"}, "values": {"binding_energy_from_the_fermi_level_eV": 933.5, "binding_energy_shift_eV": 0.8, "initial_state_part_eV": 1.04, "screening_part_eV": -0.24, "counted_from": "the Fermi level", "reference_counted_from": "the Fermi level"}, "ground_state": {"method": "r²SCAN", "program": "our DFT code", "energy_above_hull_meV_per_atom": 20, "magnetic_order": "none"}, "run_times": {"this_property": ["VASP, r²SCAN ground state with its core levels, 2 runs: 18 s (1 atom, 26×26×26 k-mesh) and 14 min (18 atoms, 280 k-points) on 16 vCPUs (AMD EPYC).", "VASP, r²SCAN ΔSCF core-level binding energy from a ground state and a core-hole run, 2 runs: 3.9 min (27 atoms, 4×4×4 k-mesh) and 14 min (36 atoms, 36 k-points) on 16 vCPUs (AMD EPYC).", "Together these used 8.3 vCPU-hours.", "Its runs, timed or not, include those on its reference."]}}